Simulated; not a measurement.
{"formula": "Na2Ce2CrS6", "space_group": "C2/m", "property": "magnetic ground state among collinear orders", "method": {"name": "r²SCAN", "program": "dft", "known_error": "On compounds of Ce, Yb and the actinides in our tests, it told rightly whether a magnet has a net moment or is an antiferromagnet in 29 of 41, and gave moments to 30 of 43 that have no magnetic order. Its competing phases and elements may have used any of our builds. Put on one zero, their energies agreed within 0.13 meV per atom in nine of ten, but about one magnetic run in fifty ended in another state."}, "notes": ["The moments are spins alone, and a site's is that within a sphere whose radius is about 0.4 of its atom's shortest bond.", "A label such as S1 counts that element's sites, in the structure's order.", "The polarisation is averaged over about 0.1 eV.", "r²SCAN leaves the 4f electron of trivalent Ce at the Fermi level, which can make an insulator a metal. A partly filled 4f shell has several states in r²SCAN, and a calculation can end in one that is up to 0.1 eV per atom above the lowest.", "Without a U, r²SCAN can turn an insulating sulfide or selenide with moments into a metal, as r²SCAN did GaV₄S₈ in our tests, though most such metals had no gap in HSE06 either.", "r²SCAN can give a metal moments that are too large, or that the real one lacks, and can choose the wrong order.", "The moment on Ce is the spin alone, without the orbital moment, which opposes the spin and is usually larger."], "caution": "Some of these results are doubtful; see the notes after them.", "structure": {"cell": {"a": 6.848, "b": 11.629, "c": 7.018, "beta": 108.33}, "sites": [["Na", "4g", 0, 0.1662, 0], ["Ce", "4h", 0, 0.3345, 0.5], ["Cr", "2c", 0, 0, 0.5], ["S", "4i", 0.2237, 0, 0.286], ["S", "8j", 0.2216, 0.1534, 0.716]], "relaxed_in": "r²SCAN", "starting_structure": "a calculated one from the Alexandria database"}, "values": {"magnetic_order": "ferromagnetic", "kind_of_order_is_decided_in_this_method": false, "net_moment_μB_per_formula_unit": 4.0, "magnetisation_T": 0.18, "site_moments_μB": {"Ce": 0.59, "Cr": 2.8, "S1": -0.04, "S2": -0.05}, "spin_polarisation_at_fermi_level_percent": 100, "whole_band_gap_of_the_insulating_spin_eV": 2.3, "list_of_orders": [{"order": "parallel spins", "energy_meV_per_magnetic_atom": 0}, {"order": "spins opposed in none of the Cr–Cr pairs at 6.75 Å, all at 7.02 Å and none of the Ce–Cr pairs at 3.89 Å", "energy_meV_per_magnetic_atom": 0.0}, {"order": "spins opposed in half of the Cr–Cr pairs at 6.75 Å, none at 7.02 Å and none of the Ce–Cr pairs at 3.89 Å", "energy_meV_per_magnetic_atom": 6.8}, {"order": "spins opposed in all of the Cr–Cr pairs at 6.75 Å, all at 7.02 Å and all of the Ce–Cr pairs at 3.89 Å", "energy_meV_per_magnetic_atom": 6.8}, {"order": "Ce opposed to Cr (spins opposed in none of the Cr–Cr pairs at 6.75 Å, none at 7.02 Å and all of the Ce–Cr pairs at 3.89 Å)", "energy_meV_per_magnetic_atom": 8.4}]}, "ground_state": {"method": "r²SCAN", "program": "dft", "energy_above_hull_meV_per_atom": 90}, "notes_on_the_results": {"notes": ["By their coarse meshes of k-points, the list's energies can be several meV off.", "The magnetic order is undecided, since the lowest states are too close to rank with confidence. One of them has opposed spins and no net moment, and the values are for another.", "This is the lowest state found from 15 collinear starts. The list's distances and energies, per Ce or Cr atom, are from rougher runs with fewer k-points, on the structure relaxed from parallel spins. With the full k-points, and relaxed only where that promised a gain, the best other state lies 0.1 meV per Ce or Cr atom higher. The list leaves out further states, from +6.9 up.", "The ground state's Fermi level lies less than 0.1 eV above a gap of about 1.0 eV, with 1 electron between them for every 11 atoms, and less than 0.1 eV below a gap of about 0.5 eV, with 1 hole between them for every 11 atoms. It is a half-metal, with its gap in the minority spin."]}}